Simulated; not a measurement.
{"formula": "LiSrLa3FeO8", "space_group": "Amm2", "property": "refractive index and optical absorption", "method": {"name": "r²SCAN+U by independent particles, moved to HSE06's gap, without excitons, local fields, phonons or spin–orbit coupling", "program": "dft", "known_error": "We have no test on magnets, and in our tests on 54 other crystals with direct gaps over 1.2 eV, it missed the refractive index measured below the gap by 3% on average."}, "notes": ["In a magnet one shift for all transitions is crude, and those within an ion's own shell, which colour many such crystals, are missing. r²SCAN+U misplaces the f levels of La, so the transitions from or to them are unreliable.", "The onsets share the error of HSE06's gap. In our tests on 44 magnetic insulators of 3d metals, HSE06 missed the measured gap, mostly an edge of absorption, by 0.7 eV on average, and was usually too wide.", "The remaining notes are on the crystal's structure and ground state.", "In our tests on oxides, the gap in r²SCAN with a U missed measured ones by 0.5 eV on average, and was about as often too wide as too narrow.", "r²SCAN+U can choose the wrong magnetic order, or give one to a crystal that really has none."], "caution": "Some of these results are doubtful; see the notes after them.", "structure": {"cell": {"a": 5.321, "b": 5.32, "c": 12.962}, "sites": [["Li", "2a", 0, 0, 0], ["Sr", "2b", 0.5, 0, 0.1295], ["La", "2a", 0, 0, 0.3465], ["La", "2a", 0, 0, 0.6282], ["La", "2b", 0.5, 0, 0.8504], ["Fe", "2b", 0.5, 0, 0.4877], ["O", "2a", 0, 0, 0.1673], ["O", "2a", 0, 0, 0.8075], ["O", "2b", 0.5, 0, 0.3211], ["O", "2b", 0.5, 0, 0.6641], ["O", "8f", 0.2568, 0.2408, 0.4861]], "relaxed_in": "r²SCAN+U (U = 2.5 eV on Fe)", "starting_structure": "a calculated one from the Materials Project"}, "values": {"refractive_index_at_long_wavelengths": 2.14, "electronic_permittivity": 4.57, "refractive_index_at_589_nm": 2.21, "refractive_index_at_589_nm_by_polarisation": {"along a": 2.24, "along b": 2.23, "along c": 2.17}, "birefringence_at_long_wavelengths": 0.053, "birefringence_at_589_nm": 0.075, "abbe_number": 19, "onset_of_direct_absorption_at_1_per_μm_eV": 3.29, "onset_above_band_gap_eV": 0.11, "onset_of_direct_absorption_at_10_per_μm_eV": 3.71, "direct_absorption_at_589_nm_per_μm": 0, "efficiency_of_an_ideal_solar_cell_0.5_μm_thick_by_direct_absorption_percent": 1.8}, "ground_state": {"method": "r²SCAN+U", "program": "dft", "energy_above_hull_meV_per_atom": 0, "magnetic_order": "antiferromagnetic"}, "notes_on_the_results": {"notes": ["Every transition is moved up by 1.27 eV, which makes the least direct gap 3.23 eV, as in HSE06. The band gap in HSE06 is 3.18 eV, and without phonons nothing is absorbed between the two.", "The transition across r²SCAN+U's least direct gap is forbidden or nearly so: its Kane energy 2|p|²/m is under 0.01 eV. No transition at that point up to 3.0 eV higher has a mean Kane energy of 1 eV.", "Some polarisation reaches 1 per μm at 3.27 eV, and at 3.62 eV all of them do, a spread of 0.35 eV. By axis, it is first reached at 3.28 eV along a, 3.27 eV along b and 3.55 eV along c. In between, the strongest absorption falls back to 0.40 per μm, at 3.47 eV.", "Up to 10 eV, the mean ε₂, smoothed by 0.1 eV, has peaks of 2.2 at 3.9 eV, 2.7 at 4.5 eV, 3.0 at 6.0 eV and 4.2 at 7.4 eV.", "Sunlight (AM1.5G) offers 1.1 mA/cm² above the band gap of 3.18 eV, of which a film 500 nm thick on a mirror, with no reflection at its front, absorbs 0.7 by direct transitions. With only the radiative loss of a perfect absorber with that gap, a film's efficiency would be 1.8%.", "The order of its spins splits polarisations that the given structure makes alike, so the spread of the onsets is unsure, and the birefringence may owe something to that order."]}, "run_times": {"this_property": ["HSE06 single point with band energies (28 atoms, 18 k-points, bands at 4 k-points, spin-polarised): 89 s on 16 vCPUs (Intel Xeon).", "r²SCAN+U single point with independent-particle optics (28 atoms, 150 k-points, 283 bands, k·p interpolation between the k-points, spin-polarised): 3.5 min on 16 vCPUs (AMD EPYC).", "r²SCAN+U single point with independent-particle optics (28 atoms, 150 k-points, 1 k-point for the optics, 132 empty bands, spin-polarised): 2.4 min on 16 vCPUs (Intel Xeon).", "Together these used 2.0 vCPU-hours."]}}